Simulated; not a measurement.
{"film": "amorphous In–Ga–Zn oxide (In:Ga:Zn = 2:2:1)", "defect": "one added H", "method": "Plane-wave PAW DFT in VASP 6.6.1, with the potentials In_d, Ga_d_GW, Zn, O and H, at 450 eV, in a periodic amorphous cell of about 72 metal atoms, made self-consistent at the one k-point (¼, ¼, ¼). Each run begins with a rough one in PBEsol, which in a charged cell gives a BRMIX warning, as it starts from neutral atoms. Every run is a single point at a structure that r²SCAN relaxed in our DFT code, in a cell that a learned potential had quenched. A defect's structure is a minimum from a search about one site. It needn't be the lowest there, nor its charge the stable one. The cell has one defect for about 100 O, and a uniform background cancels any charge. Its O are matched to the perfect film's by the least movement, which also names any vacant site, and a distance from the defect is from the nearest of that site and its H. r²SCAN and LAK are meta-GGAs, and HSE06 is a screened hybrid. A shift is a core electron's binding energy, as XPS sees it, less its element's mean in the perfect cell. An initial-state shift has no hole, and is that of the depth of r²SCAN's 1s level, for the metals too. A shift with the hole comes from the cost in total energy of taking an electron from one atom's O 1s, In 3d, Ga 2p or Zn 2p shell and out of the cell, while the valence electrons relax, without spin, and the atoms and the other core electrons are held. That cost less the 1s level's depth is set against its mean over eight O, or two atoms of that metal, drawn at random from the perfect cell, and the difference is added to the initial-state shift. A defect's cell is aligned with the perfect one on the levels of the half of the atoms that lie furthest from the defect. The atoms described are any hydroxyl's O, the nearest metal to any H on metal and, where electrons are trapped, the nearby metal or pair of metals whose spheres gain most s electrons in r²SCAN. Beside an H, those must also match the metals that hold the electrons in our DFT code. If that leaves no O or no metal, the most changed one is added, which is that within 4 Å whose 1s level the defect moves most, up or down. In, Ga and Zn count as bonded to O within 2.65, 2.35 and 2.5 Å, and to H within 2.45, 2.2 and 2.25, and H to O within 1.3.", "film's_making": "The film is modelled by 8 cubic, periodic and stoichiometric cells of 168 atoms, with no surface and no hydrogen of their own. A learned potential cooled each from a melt, at 10 K/ps from 1,900 to 700 K, at no pressure. r²SCAN relaxed the cells to zero pressure, though a cube keeps a shear stress of about 1 GPa, and aged them: it put a vacancy (neutral, and +2) or a proton at each O, or a hydride beside each metal atom, relaxed, undid that and relaxed again, and kept any form that was over 0.04 eV lower with no O–O or metal–metal bond. A wider search can still find lower ones. A sputtered or ALD film isn't made so, and its structure may differ.", "known_errors": "An initial-state shift can have the wrong sign beside a defect: in our first 450 or so defects, r²SCAN's hole added 0.4 to 1.0 eV at a hydroxyl, and took 0.3 to 1.0 eV from a metal with trapped electrons, 0.2 ± 0.1 from a hydride's metal and 0.1 ± 0.2 from an O beside a vacancy. Beside a charged defect that was alone, with no free carriers, the shifts would be roughly 0.2 eV higher for each positive charge and lower for each negative one, which can be 100% of them, and that isn't added. The few drawn atoms leave the zero of the shifts with a hole unsure by about 0.04 eV, or 8% of a shift of 0.5 eV. In five defects' cells, a cutoff of 600 eV or four k-points moved r²SCAN's shifts by at most 0.01 eV, or 2% of their mean size. Between gases, such shifts were within about 5% of those of PySCF with all electrons, though each metal had only two or three gases. No larger cell was tried, and no second code has repeated a film.", "lab_check": "Against hydroxyls' measured O 1s shifts in eight crystalline hydroxides and oxyhydroxides, r²SCAN's were 14% (0.16 eV) off on average, mostly too small, which passes our bar of 25%. LAK's and HSE06's were 12% off. In amorphous InGaZnO₄, ZnGa₂O₄ and ZnAl₂O₄, seven separations of O 1s from a metal's line, less the same in that metal's own oxide, were 92% (0.23 eV) off in r²SCAN, which misses that bar, though the sources themselves scatter by 0.1 to 0.3 eV. The shifts of metal–metal bonds in GaSe and InSe had the right sign and were 33% too small, but are too few for a test. No shift at a vacancy or a hydride was checked.", "series": "XPS shifts: added H atoms in amorphous In–Ga–Zn oxide (In:Ga:Zn = 2:2:1)", "cell": {"name": "cell 8, site 157", "atoms_with_no_defect": "In28 Ga28 Zn14 O98", "side_Å": 12.98, "film's_density_g/cm³": 5.88}, "charge": "+1", "hydrogen_is": "a hydroxyl", "atoms_within_4_Å_of_the_defect_or_described_below,_by_their_numbers_in_this_cell,_xyz_in_Å": "H 168: 0.00 0.00 0.00; O 127: 0.47 -0.45 0.75; O 158: -1.06 1.05 -1.09; Ga 46: -0.73 -0.21 2.27; Ga 44: 2.33 -0.26 0.57; O 70: -2.22 -0.81 1.37; O 129: -0.47 1.62 2.18; O 74: 2.57 -0.32 -1.27; In 17: -0.68 2.86 0.10; O 105: 0.32 -0.75 -2.90; In 6: -3.01 0.54 -0.17; Ga 32: -1.01 -1.91 -2.28; Ga 49: -0.63 0.99 -2.94; O 157: 1.41 2.82 0.30; O 147: 0.08 -3.09 -1.23; O 165: -2.49 -1.89 -1.16; O 72: 2.72 -2.11 0.70; O 159: 2.86 0.85 1.90; Zn 60: -2.20 -2.85 0.63; O 89: -0.60 -3.16 1.75; In 21: 1.49 2.33 2.44; O 125: -2.74 2.51 0.59; Ga 37: 2.48 0.79 -2.76; In 11: 2.36 -2.52 -1.73; O 83: 1.05 1.89 -3.22", "atoms": [{"line": "O 1s of atom 127", "is": "a hydroxyl's O", "neighbours_(and_how_many_O_each_metal_has)": "Ga at 1.88 Å (4 O), Ga at 1.96 Å (4 O); H at 0.991 Å", "from_the_defect_Å": 0.99, "in_the_perfect_film": "Ga at 1.83 Å (4 O), Ga at 1.84 Å (4 O), In at 2.27 Å (6 O)", "moved_from_there_Å": 0.77, "initial-state_shift_in_r²SCAN_eV": 0.86, "of_which_the_change_from_the_perfect_film_eV": 1.28, "shift_with_the_hole_eV": {"r²SCAN": 1.69, "LAK": 1.81, "HSE06": 1.7}}, {"line": "Ga 2p of atom 46", "is": "the most changed metal within 4 Å", "neighbours": "O at 1.82, 1.83, 1.85 and 1.96 Å; nearest metal Zn at 2.89 Å", "from_the_defect_Å": 2.39, "in_the_perfect_film": "O at 1.84, 1.85, 1.85 and 1.87 Å; nearest metal Zn at 2.86 Å", "moved_from_there_Å": 0.18, "initial-state_shift_in_r²SCAN_eV": 0.09, "of_which_the_change_from_the_perfect_film_eV": 0.53, "shift_with_the_hole_eV": {"r²SCAN": 0.1, "LAK": 0.09, "HSE06": 0.09}}], "other_atoms_within_4_Å": {"columns": "the atom (and its neighbours), its distance from the defect in Å, its initial-state shift in r²SCAN, and the change in that from the perfect film, in eV", "rows": ["O 158 (In2Ga) 1.85 -0.02 0.36", "Ga 44 (4 O) 2.42 0.42 0.38", "O 70 (InGaZn2) 2.73 -0.02 0.22", "O 129 (In3Ga) 2.76 0.28 0.01", "O 74 (InGa2) 2.88 0.44 -0.02", "In 17 (6 O) 2.94 -0.13 0.10", "O 105 (Ga3) 3.01 0.32 0.06", "In 6 (5 O, was 6 O) 3.06 -0.17 0.12", "Ga 32 (4 O) 3.14 0.23 0.09", "Ga 49 (5 O) 3.16 -0.03 0.15", "O 157 (In2Ga) 3.17 -0.23 0.09", "O 147 (In2Ga2) 3.33 0.58 0.17", "O 165 (Ga2Zn, was InGa2Zn) 3.34 0.63 0.06", "O 72 (In2Ga2) 3.51 0.66 0.50", "O 159 (InGaZn) 3.54 0.35 0.14", "Zn 60 (5 O) 3.65 0.15 0.13", "O 89 (InZn2) 3.67 -0.37 0.35", "In 21 (5 O) 3.69 0.08 0.05", "O 125 (In3Ga) 3.77 0.01 0.10", "Ga 37 (4 O) 3.79 0.05 -0.09", "In 11 (6 O) 3.86 1.09 0.01", "O 83 (Ga3) 3.88 0.35 0.04"]}, "initial-state_shifts_in_r²SCAN_of_the_cell's_97_O_other_than_a_hydroxyl's": {"mean_change_from_the_perfect_film_of_the_13_within_4_Å_eV": 0.16, "greatest_eV": {"here": 0.91, "at_the_same_sites_in_the_perfect_film": 0.91}, "number_over_+0.8_eV": {"here": 2, "at_the_same_sites_in_the_perfect_film": 1}}, "rough_addition_to_the_shifts_beside_the_defect_if_it_were_alone,_with_no_background_or_free_carriers,_as_a_point_charge_in_the_film's_calculated_static_permittivity_eV": 0.21, "mean_seconds_for_one_hole_on_16_vCPUs,_with_the_last_two_starting_from_r²SCAN's_orbitals": {"the start in PBEsol": 182, "r²SCAN": 308, "LAK": 338, "HSE06": 1923}, "run_times": ["r²SCAN ground state, with core levels and field gradients, in VASP, 2 runs (168 to 169 atoms): 729 to 750 s each on 16 vCPUs (AMD EPYC, Intel Xeon).", "single points with a core hole in r²SCAN, then LAK, then HSE06, in VASP, 2 runs (169 atoms): 2,000 to 3,505 s each on 16 vCPUs (AMD EPYC, Intel Xeon).", "LAK ground state, with core levels and field gradients, in VASP (169 atoms): 999 s on 16 vCPUs (AMD EPYC).", "HSE06 ground state, with core levels and field gradients, in VASP (169 atoms): 4,211 s on 16 vCPUs (AMD EPYC)."]}